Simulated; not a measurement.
{"formula": "In", "space_group": "I4/mmm", "property": "orbital make-up of the electronic states", "method": {"name": "r²SCAN, with Löwdin's projections of the states", "program": "our DFT code", "known_error": "In our tests on 61 crystals, our DFT code and VASP agreed within 0.05 eV on a centre and 1 point on a share nine times in ten, but another choice of orbitals often changes a share by 10 to 60% of itself, and typically moves a centre by 0.1 eV, or by 0.3 for an early metal's d and 0.7 for a metal's p."}, "notes": ["Our DFT code projects the states on free atoms' orbitals, made orthogonal by Löwdin's method, and our own script averages over energy, so counts and shares are approximate.", "A shell's centre is the mean energy of the middle 80% of its filled states, over all its element's atoms, and its marks are the means around their 10% and 90% points. Its count includes its share of the bonds, so a formally empty shell has one too.", "Energies are from the Fermi level, and states are counted down to −17 eV. A shell may have gaps between its marks, so its centre is a mean and needn't be a level. Weight in a distant band can pull a mark far out, and the centre too.", "Densities of states are of both spins, and are converged to about 5%, except beside narrow peaks and in dips. Those at the Fermi level are averaged over about 0.1 eV, so beside a steep edge they take in its tail.", "The rest of the states lies in shells that aren't named, such as most elements' outer s, or in no orbital, as between the atoms.", "These states are calculated without spin–orbit coupling, which would split In 5p."], "structure": {"cell": {"a": 3.286, "c": 4.871}, "sites": [["In", "2a", 0, 0, 0]], "relaxed_in": "r²SCAN", "starting_structure": "a measured one from the Crystallography Open Database"}, "values": {"filled_shells": {"In 5s": {"electrons_per_atom": 1.3, "centre_eV": -4.48, "lower_mark_eV": -8.4, "upper_mark_eV": -1.0}, "In 5p": {"electrons_per_atom": 1.7, "centre_eV": -3.64, "lower_mark_eV": -7.9, "upper_mark_eV": -0.6}}, "states_at_the_fermi_level_per_eV_per_atom": 0.41, "mean_states_per_eV_per_atom_in_ranges_from_the_fermi_level": {"−1.5 to 0 eV": 0.44, "−0.3 to 0 eV": 0.39, "0 to 0.3 eV": 0.43, "0 to 1.5 eV": 0.46}, "shares_at_the_fermi_level_percent": {"In 5p": 65, "In 5s": 33, "the rest": 3}, "states_at_the_fermi_level_per_eV_per_atom_of_its_element": {"In 5s": 0.13, "In 5p": 0.27}}, "ground_state": {"method": "r²SCAN", "program": "our DFT code", "energy_above_hull_meV_per_atom": 0, "magnetic_order": "none"}, "notes_on_the_results": {"notes": ["Within 1.5 eV of the Fermi level the density of states, per eV and atom and averaged over about 0.1 eV, is highest (0.50) at −1.05 eV. Within 1.5 eV of the Fermi level it is lowest (0.37) at the lower end of that range."]}, "run_times": {"this_property": ["Our DFT code, r²SCAN single point with density of states (1 atom, 14×14×14 k-mesh, 27×27×27 k-mesh for the density of states): 11 s on 4 vCPUs (AMD EPYC)."]}}